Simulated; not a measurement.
{"formula": "Sr2ScAlTe5", "space_group": "Cmc2_1", "property": "refractive index and optical absorption", "method": {"name": "r²SCAN+rVV10 by independent particles, moved to HSE06's gap, without excitons, local fields, phonons or spin–orbit coupling", "program": "dft", "known_error": "In our tests on 54 crystals with direct gaps over 1.2 eV, it missed the refractive index measured below the gap by 3% on average, while Abbe numbers were about a quarter too high, and absorption near the edge was often only half the measured."}, "notes": ["If p, d or f levels of Te form a band edge, spin–orbit coupling mixes them, which can brighten a weak or forbidden transition, though not one that parity forbids, and can shrink the spread between polarisations.", "The onsets share the error of HSE06's gap. In our tests on 150 semiconductors to which it gave 1 to 4 eV, HSE06 missed the measured gap by 0.3 eV on average, and was up to about 1 eV too narrow in ionic ones.", "The remaining notes are on the crystal's structure and ground state.", "The gap in r²SCAN+rVV10 is typically 20 to 30% too narrow, by our tests.", "With spin–orbit coupling a gap in r²SCAN+rVV10 is usually too narrow, so it needn't be nearer the real one than the gap without."], "caution": "Some of these results are doubtful; see the notes after them.", "values": {"refractive_index_at_long_wavelengths": 2.72, "electronic_permittivity": 7.38, "refractive_index_at_589_nm": 3.15, "refractive_index_at_589_nm_by_polarisation": {"along a": 3.29, "along b": 3.01, "along c": 3.14}, "birefringence_at_long_wavelengths": 0.062, "birefringence_at_589_nm": 0.272, "abbe_number": null, "onset_of_direct_absorption_at_1_per_μm_eV": 2.01, "onset_above_band_gap_eV": 0.34, "onset_of_direct_absorption_at_10_per_μm_eV": 2.7, "direct_absorption_at_589_nm_per_μm": 2.2, "efficiency_of_an_ideal_solar_cell_0.5_μm_thick_by_direct_absorption_percent": 18.4}, "structure": {"cell": {"a": 4.298, "b": 19.541, "c": 13.684}, "sites": [["Sr", "4a", 0, 0.1199, 0], ["Sr", "4a", 0, 0.127, 0.3622], ["Sc", "4a", 0, 0.2069, 0.6571], ["Al", "4a", 0, 0.4366, 0.2521], ["Te", "4a", 0, 0.0487, 0.6401], ["Te", "4a", 0, 0.2923, 0.0147], ["Te", "4a", 0, 0.308, 0.3111], ["Te", "4a", 0, 0.3523, 0.6787], ["Te", "4a", 0, 0.5008, 0.4148]], "relaxed_in": "r²SCAN+rVV10", "starting_structure": "a calculated one from the Alexandria database"}, "ground_state": {"method": "r²SCAN+rVV10", "program": "dft", "energy_above_hull_meV_per_atom": 16, "magnetic_order": "none"}, "notes_on_the_results": {"notes": ["Every transition is moved up by 0.45 eV, which makes the least direct gap 1.78 eV, as in HSE06. The band gap in HSE06 is 1.67 eV, and without phonons nothing is absorbed between the two.", "The transition across r²SCAN+rVV10's least direct gap, at Γ, is forbidden or nearly so: its Kane energy 2|p|²/m is under 0.01 eV. The first transition at that point whose mean Kane energy is 1 eV or more lies 0.50 eV higher.", "Some polarisation reaches 1 per μm at 1.96 eV, and at 2.38 eV all of them do, a spread of 0.42 eV. By axis, it is first reached at 2.02 eV along a, 2.38 eV along b and 1.96 eV along c.", "Up to 9 eV, the mean ε₂, smoothed by 0.1 eV, has a peak of 11 at 5.2 eV.", "Light of 589 nm lies above the direct gap, so the index there is the real part of a complex one, which we haven't tested and which can change fast with the wavelength. The mean index rises by 0.3167 from 656 to 486 nm, for an Abbe number of 6.8, which doesn't count, since the crystal absorbs at or near those wavelengths.", "Sunlight (AM1.5G) offers 23.4 mA/cm² above the band gap of 1.67 eV, of which a film 500 nm thick on a mirror, with no reflection at its front, absorbs 14.7 by direct transitions. With only the radiative loss of a perfect absorber with that gap, a film's efficiency would be 18.4%.", "Spin–orbit coupling, which is left out, narrows the least direct gap by 0.24 eV, and may move the onsets by as much. The absorption at 589 nm could then be much stronger."]}, "run_times": {"this_property": ["HSE06 single point with band energies (18 atoms, 24 k-points, bands at 2 k-points): 40 s on 32 vCPUs (AMD EPYC).", "r²SCAN+rVV10 single point with independent-particle optics (18 atoms, 40 k-points, 20-point k-mesh for the optics, 244 bands, k·p interpolation between the k-points): 3.8 min on 4 vCPUs (AMD EPYC).", "r²SCAN+rVV10 single point with independent-particle optics (18 atoms, 40 k-points, 1 k-point for the optics, 60 empty bands): 1.8 min on 4 vCPUs (AMD EPYC).", "Together these used 44 vCPU-minutes."]}}